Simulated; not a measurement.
{"formula": "Y3Au4Ga2", "space_group": "C2/m", "property": "Bader charges", "method": {"name": "r²SCAN, with Bader's analysis of the density", "program": "our DFT code", "known_error": "In our tests on over 100 crystals, our DFT code's and VASP's mean charges of an element differed by 0.01 e in the median, and by about 0.3 e at most, in perchlorates, where our DFT code's match a calculation with all the electrons."}, "notes": ["Sites are numbered by element in the order of the structure's list, and are given only where an element's atoms differ by 0.05 e or more.", "A Bader charge is not an oxidation state: in a salt it's usually smaller, and in an alloy it also counts how the atoms share the space.", "Our own script averages the atoms' charges, and gives any maximum of the density on a bond between two like atoms of a non-metal or metalloid to those atoms.", "Electrons between the atoms, as in an electride, count as an atom's unless the density has a maximum there.", "The values leave out spin–orbit coupling."], "values": {"mean_charges_e": {"Y": 1.79, "Au": -1.33, "Ga": -0.04}, "charges_of_unlike_sites_e": {"Y1": 1.84, "Y2": 1.77, "Au1": -1.38, "Au2": -1.27}, "mean_basin_volumes_Å3": {"Y": 15.3, "Au": 26.8, "Ga": 17.7}}, "structure": {"cell": {"a": 10.605, "b": 4.539, "c": 8.642, "beta": 114.95}, "sites": [["Y", "2a", 0, 0, 0], ["Y", "4i", 0.3488, 0, 0.3174], ["Au", "4i", 0.0799, 0, 0.4023], ["Au", "4i", 0.2834, 0, 0.9327], ["Ga", "4i", 0.3592, 0, 0.6879]], "relaxed_in": "r²SCAN", "starting_structure": "a calculated one from the Alexandria database"}, "ground_state": {"method": "r²SCAN", "program": "our DFT code", "energy_above_hull_meV_per_atom": 30, "magnetic_order": "none"}, "run_times": {"this_property": ["Our DFT code, r²SCAN single point with Bader charges (9 atoms, 480 k-points): 11 s on 16 vCPUs (AMD EPYC)."]}}